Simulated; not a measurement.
{"material": "amorphous C₆₁Si₂₈H₆N₅ at 2.060 g/cm³", "nominal_atomic_percent": {"C": 61.0, "H": 6.0, "N": 5.0, "Si": 28.0}, "how_its_cells_were_made": "Learned potentials (NEPs) cooled 6 melts of about 104 atoms (starting temperature 3800 to 4000 K) at 8.5 to 35 K/ps, at the stated density. Of several coolings of each, the amorphous one of lowest energy was annealed by the learned potential PET-MAD. The amorphous ones were 4 from NEP89. VASP, in r²SCAN+rVV10 without spin, then relaxed each glass's atoms at 0 K. Springs hindered gas molecules from forming while it was hot. The density is an input. So fast a quench leaves far more dangling bonds than a real film has, and the composition may really crystallise or unmix.", "cell": "Number 4 of 4. One cell's values scatter about the glass's.", "atoms_in_the_cell": {"C": 65, "H": 6, "N": 6, "Si": 30}, "structure": {"method": "A learned potential's quench, last relaxed in r²SCAN+rVV10 by our DFT code.", "cubic_cell_side_angstrom": 11.136, "positions_angstrom": {"C": [[7.34, 1.54, 9.0], [10.6, 4.0, 8.38], [1.89, 0.43, 6.56], [9.79, 5.56, 3.62], [5.21, 2.0, 3.35], [0.56, 0.27, 6.78], [9.39, 10.6, 0.7], [7.12, 0.62, 0.08], [8.74, 1.47, 9.15], [2.55, 7.07, 4.57], [10.39, 10.55, 4.39], [8.12, 4.25, 2.29], [2.88, 4.1, 7.91], [6.72, 0.38, 2.59], [4.85, 7.27, 6.58], [1.41, 2.51, 1.14], [3.98, 0.64, 0.46], [8.92, 5.77, 8.9], [8.32, 3.02, 6.7], [4.98, 10.97, 0.93], [9.49, 4.66, 2.62], [7.61, 4.83, 1.09], [10.95, 7.59, 4.26], [6.19, 5.16, 1.23], [3.41, 1.39, 4.89], [2.98, 8.8, 10.91], [7.9, 2.88, 4.31], [7.8, 6.99, 7.02], [8.34, 5.06, 11.05], [7.32, 3.44, 3.08], [7.97, 0.51, 3.33], [2.05, 8.39, 10.2], [4.7, 6.55, 3.61], [6.39, 0.21, 1.27], [2.21, 5.16, 10.07], [6.48, 0.99, 10.03], [9.64, 4.5, 10.75], [8.09, 7.26, 5.58], [3.97, 2.33, 4.06], [10.07, 4.95, 9.41], [3.79, 7.59, 3.86], [2.7, 3.98, 9.27], [5.08, 9.97, 9.07], [10.49, 4.04, 1.86], [10.8, 1.48, 6.59], [8.25, 3.68, 5.42], [5.99, 3.09, 2.66], [2.49, 1.7, 6.03], [10.96, 6.41, 3.57], [3.92, 3.93, 1.55], [4.45, 5.3, 4.38], [1.29, 7.68, 9.19], [5.4, 4.01, 1.78], [5.7, 9.0, 8.64], [10.49, 3.77, 0.51], [3.65, 1.77, 9.01], [7.8, 5.76, 9.83], [0.55, 2.95, 0.16], [5.58, 0.69, 3.44], [2.35, 5.35, 7.23], [10.07, 6.03, 6.62], [8.9, 6.26, 7.6], [3.18, 2.72, 9.88], [8.34, 1.49, 4.23], [6.52, 6.33, 9.6]], "H": [[5.39, 4.79, 4.63], [0.05, 10.57, 3.64], [3.99, 6.93, 8.97], [0.74, 8.29, 8.48], [0.75, 2.8, 10.23], [2.56, 10.71, 6.61]], "N": [[2.16, 6.33, 1.63], [9.35, 9.95, 1.69], [1.79, 4.29, 3.55], [0.15, 2.3, 4.15], [5.31, 2.66, 6.82], [5.44, 7.78, 1.04]], "Si": [[1.39, 8.53, 4.57], [5.11, 8.52, 5.26], [3.24, 9.28, 3.1], [0.86, 7.41, 1.05], [2.62, 6.44, 8.72], [8.92, 1.05, 10.96], [8.88, 10.03, 3.44], [0.52, 6.1, 10.17], [4.67, 0.47, 9.82], [8.87, 5.5, 5.2], [4.34, 9.14, 0.97], [0.02, 9.8, 5.98], [3.19, 5.41, 0.54], [6.1, 6.9, 2.41], [0.84, 2.74, 5.73], [4.38, 10.87, 4.51], [6.15, 7.3, 7.95], [3.51, 6.14, 5.9], [5.36, 6.32, 11.09], [0.42, 4.8, 6.96], [10.09, 1.21, 4.85], [3.21, 2.34, 0.59], [7.28, 8.22, 4.17], [1.61, 5.98, 3.25], [3.72, 2.53, 7.31], [3.47, 3.97, 3.42], [9.71, 2.43, 7.82], [0.7, 3.16, 2.77], [6.79, 2.44, 7.44], [9.95, 7.74, 5.79]]}}, "density": {"method": "It's an input.", "g_per_cm3": 2.06}, "pressure": {"method": "The static pressure at that density, in r²SCAN+rVV10 by our DFT code.", "known_error": "It was within 1.5 GPa of VASP's in 19 films. It depends on the quench, and isn't a prediction of a deposited film's stress.", "gpa": -3.1}, "thermal_conductivity": {"method": "Calculated by the harmonic theory of Allen and Feldman, in r²SCAN+rVV10 without spin, by our plane-wave PAW DFT code. That relaxed the cell's atoms again at its volume, to 0.003 eV/Å, and found its force constants by perturbation theory, at 500 eV and the k-point (¼, ¼, ¼). They were interpolated to 4×4×4 wavevectors. The long-ranged forces of the Born charges are left out in this cell, where the filled and empty levels at that k-point, which may be a defect's, lie within 0.5 eV, and the levels there are smeared by 0.05 eV. A mode's diffusivity sums its couplings to the others by the heat flux, and we gave that sum's delta function a Gaussian's standard deviation of 1.8 meV, which is four spacings of the lower half of the modes. The modes have Bose–Einstein statistics, and the structure is frozen at every temperature. Anharmonicity, the long free paths of sound waves, any electrons' heat and a film's interfaces are left out.", "known_error": "It failed its check, and can read far too low. For 17 films of silicon nitride, silicon and carbon at room temperature, it gave a median 0.7 of the measured value, and 0.4 to 1.0 for eight in ten. It told them apart no better than one constant does. Hydrogenated silicon came out at a third of the measured value, and a bulk diamond-like carbon at under a tenth. Three carbon films read 0.8 to 1.5 at room temperature, and 0.4 to 0.9 at 100 K.", "cautions": ["Some of these results are doubtful; see the notes after them."], "at_300_k_w_per_m_k": 0.841, "along_x_y_and_z_at_300_k_w_per_m_k": [0.894, 0.711, 0.918], "by_temperature_w_per_m_k": {"100 K": 0.362, "150 K": 0.551, "200 K": 0.684, "250 K": 0.776, "300 K": 0.841, "400 K": 0.921, "500 K": 0.966, "600 K": 0.994}, "notes_on_the_results": {"cautions": ["In this cell, halving or doubling the Gaussian changes the value at 100 K by 12%."]}}, "notes_on_the_results": {"remarks": ["2 of the 6 melts ended with crystallites or stacked layers, and are left out.", "The cells that count have small voids, as 2% of their volume lies over 2.5 Å from any atom."]}, "run_times": ["r²SCAN+rVV10 relaxation, perturbation theory and Allen–Feldman sums in our DFT code (107 atoms): 568 s on 16 vCPUs (AMD EPYC)."]}